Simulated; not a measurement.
{"formula": "YFeW2O8", "space_group": "P-1", "property": "refractive index and optical absorption", "method": {"name": "r²SCAN+U by independent particles, moved to HSE06's gap, without excitons, local fields, phonons or spin–orbit coupling", "program": "dft", "known_error": "We have no test on magnets, and in our tests on 54 other crystals with direct gaps over 1.2 eV, it missed the refractive index measured below the gap by 3% on average."}, "notes": ["Those differ slightly, which adds to the error of any difference between the runs, and can by itself fail a check.", "In a magnet one shift for all transitions is crude, and those within an ion's own shell, which colour many such crystals, are missing. If p, d or f levels of W form a band edge, spin–orbit coupling mixes them, which can brighten a weak or forbidden transition, though not one that parity forbids, and can shrink the spread between polarisations.", "Spin–orbit coupling, which is left out, may change the gap and this spectrum.", "The onsets share the error of HSE06's gap. In our tests on 44 magnetic insulators of 3d metals, HSE06 missed the measured gap, mostly an edge of absorption, by 0.7 eV on average, and was usually too wide.", "The remaining notes are on the crystal's structure and ground state.", "The gap in r²SCAN+U may be too narrow, but a U on Mo or W can also open a gap in a crystal that is really a metal.", "The magnetic orders were compared without spin–orbit coupling, which is strong on W, and can change which is lowest.", "r²SCAN+U can choose the wrong magnetic order, or give one to a crystal that really has none."], "caution": "Some of these results are doubtful; see the notes after them.", "structure": {"cell": {"a": 5.047, "b": 5.713, "c": 10.049, "alpha": 90.96, "beta": 84.73, "gamma": 88.66}, "sites": [["Y", "2i", 0.229, 0.2067, 0.2613], ["Fe", "2i", 0.2507, 0.2018, 0.7348], ["W", "2i", 0.2456, 0.6812, 0.4898], ["W", "2i", 0.2497, 0.6807, 0.0063], ["O", "2i", 0.0237, 0.4429, 0.6217], ["O", "2i", 0.0447, 0.3905, 0.0951], ["O", "2i", 0.0811, 0.8706, 0.1331], ["O", "2i", 0.1275, 0.9134, 0.6157], ["O", "2i", 0.3998, 0.8778, 0.8884], ["O", "2i", 0.3913, 0.8725, 0.3526], ["O", "2i", 0.4548, 0.3865, 0.4036], ["O", "2i", 0.4667, 0.4089, 0.891]], "relaxed_in": "r²SCAN+U (U = 2.5 eV on Fe and 3 eV on W)", "starting_structure": "a calculated one from the Materials Project"}, "values": {"refractive_index_at_long_wavelengths": 2.31, "electronic_permittivity": 5.33, "refractive_index_at_589_nm": 2.45, "refractive_index_at_589_nm_by_polarisation": {"at 8° from b": 2.36, "at 31° from a": 2.43, "at 37° from c": 2.57}, "birefringence_at_long_wavelengths": 0.198, "birefringence_at_589_nm": 0.213, "abbe_number": null, "onset_of_direct_absorption_at_1_per_μm_eV": 1.37, "onset_above_band_gap_eV": 0.53, "onset_of_direct_absorption_at_10_per_μm_eV": 4.03, "direct_absorption_at_589_nm_per_μm": 2.1, "efficiency_of_an_ideal_solar_cell_0.5_μm_thick_by_direct_absorption_percent": 17.7}, "ground_state": {"method": "r²SCAN+U", "program": "dft", "energy_above_hull_meV_per_atom": 32, "magnetic_order": "antiferromagnetic"}, "notes_on_the_results": {"notes": ["Every transition is moved down by 0.07 eV, which makes the least direct gap 0.87 eV, as in HSE06. The band gap in HSE06 is 0.84 eV, and without phonons nothing is absorbed between the two.", "The transition across r²SCAN+U's least direct gap is forbidden or nearly so: its Kane energy 2|p|²/m is under 0.01 eV. No transition at that point up to 3.0 eV higher has a mean Kane energy of 1 eV.", "Direct absorption that is under 1 per μm, but can still matter in a thick piece, begins at the least direct gap of 0.87 eV.", "Some polarisation reaches 1 per μm at 1.28 eV, and at 2.13 eV all of them do, a spread of 0.85 eV. The first polarisation lies at 16° from c and the last at 23° from b, 86° apart. In between, the strongest absorption falls back to 1.4 per μm, at 1.99 eV.", "Up to 8 eV, the mean ε₂, smoothed by 0.1 eV, has peaks of 0.57 at 1.7 eV, 1.0 at 2.6 eV and 5.9 at 5.5 eV.", "Light of 589 nm lies above the direct gap, so the index there is the real part of a complex one, which we haven't tested and which can change fast with the wavelength. The mean index rises by 0.0918 from 656 to 486 nm, for an Abbe number of 15.8, which doesn't count, since the crystal absorbs at or near those wavelengths.", "Sunlight (AM1.5G) offers 52.6 mA/cm² above the band gap of 0.84 eV, of which a film 500 nm thick on a mirror, with no reflection at its front, absorbs 35.5. With only the radiative loss of a perfect absorber with that gap, a film's efficiency would be 17.7%.", "HSE06 can hold up moments and open a false gap in a compound of a 4d or 5d metal that is really a metal, as many ruthenates and molybdates are.", "The remaining notes are on the crystal's structure and ground state.", "A U works against bonds between atoms of Mo or W, and favours moments in their place. In this crystal, atoms of Mo or W have moments, and their polyhedra share edges or faces. Not all such neighbours really bond. But if these do, their moments, their couplings and the gap may be false, and a form with shorter bonds may be more stable. An oxide may also seem much more stable than it is: of 36 with such moments, the U lowered the energy above the hull in 28, and by over 100 meV per atom in 11."]}, "run_times": {"this_property": ["HSE06 single point with band energies (48 atoms, 12 k-points, bands at 6 k-points, spin-polarised): 90 s on 32 vCPUs (AMD EPYC).", "PBEsol+U single point, 2 runs (48 atoms, 8 k-points, spin-polarised): 16 to 42 s each on 4 vCPUs (Intel Xeon 6975P-C).", "PBEsol+U search for the lowest filling of the orbitals (48 atoms, 8 k-points, spin-polarised, light settings): 34 s on one H100 GPU.", "HSE06 single point with band energies (48 atoms, 12 k-points, bands at 6 k-points, spin-polarised): 10 min on 32 vCPUs (AMD EPYC).", "r²SCAN+U single point with independent-particle optics (48 atoms, 80 k-points, 20-point k-mesh for the optics, 416 bands, k·p interpolation between the k-points, spin-polarised): 3.8 min on 16 vCPUs (AMD EPYC).", "r²SCAN+U single point with independent-particle optics (48 atoms, 80 k-points, 1 k-point for the optics, 140 empty bands, spin-polarised): 6.8 min on 16 vCPUs (AMD EPYC).", "Together these used 9.2 vCPU-hours and 34 s of an H100."]}}